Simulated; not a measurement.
{"formula": "SrRhZn3", "space_group": "P4/nmm", "property": "orbital make-up of the electronic states", "method": {"name": "r²SCAN, with Löwdin's projections of the states", "program": "our DFT code", "known_error": "In our tests on 61 crystals, our DFT code and VASP agreed within 0.05 eV on a centre and 1 point on a share nine times in ten, but another choice of orbitals often changes a share by 10 to 60% of itself, and typically moves a centre by 0.1 eV, or by 0.3 for an early metal's d and 0.7 for a metal's p."}, "notes": ["Our DFT code projects the states on free atoms' orbitals, made orthogonal by Löwdin's method, and our own script averages over energy, so counts and shares are approximate.", "A shell's centre is the mean energy of the middle 80% of its filled states, over all its element's atoms, and its marks are the means around their 10% and 90% points. Its count includes its share of the bonds, so a formally empty shell has one too.", "In our tests against measurement (in arXiv:1505.05245 and arXiv:2007.11150), r²SCAN put the d states of Zn and Cd 1.6 to 3.2 eV too high.", "Energies are from the Fermi level, and states are counted down to −12 eV, or −17 for Zn 3d. A shell may have gaps between its marks, so its centre is a mean and needn't be a level. Weight in a distant band can pull a mark far out, and the centre too.", "Densities of states are of both spins, and are converged to about 5%, except beside narrow peaks and in dips. Those at the Fermi level are averaged over about 0.1 eV, so beside a steep edge they take in its tail.", "The empty d shell of Sr is projected on for the shares, and not for the counts.", "The d shell of Sr is wide enough to take in part of the neighbours' states, so its weight at the Fermi level can be too high."], "caution": "Some of these results are doubtful; see the notes after them.", "structure": {"origin_choice": 2, "cell": {"a": 6.386, "c": 5.05}, "sites": [["Sr", "2a", 0.75, 0.25, 0], ["Rh", "2c", 0.25, 0.25, 0.3121], ["Zn", "2c", 0.25, 0.25, 0.8219], ["Zn", "4e", 0, 0, 0.5]], "relaxed_in": "r²SCAN", "starting_structure": "a calculated one from the Open Quantum Materials Database"}, "values": {"filled_shells": {"Rh 4d": {"electrons_per_atom": 8.9, "centre_eV": -2.24, "lower_mark_eV": -4.1, "upper_mark_eV": -1.2}, "Zn 3d": {"electrons_per_atom": 10.0, "centre_eV": -7.21, "lower_mark_eV": -7.6, "upper_mark_eV": -6.9}}, "states_at_the_fermi_level_per_eV_per_atom": 0.44, "mean_states_per_eV_per_atom_in_ranges_from_the_fermi_level": {"−1.5 to 0 eV": 0.48, "−0.3 to 0 eV": 0.49, "0 to 0.3 eV": 0.44, "0 to 1.5 eV": 0.44}, "shares_at_the_fermi_level_percent": {"Sr 4d": 26, "Rh 4d": 13, "Zn 3d": 1, "the rest": 61}, "states_at_the_fermi_level_per_eV_per_atom_of_its_element": {"Sr 4d": 0.56, "Rh 4d": 0.28, "Zn 3d": 0.007}}, "ground_state": {"method": "r²SCAN", "program": "our DFT code", "energy_above_hull_meV_per_atom": 4, "magnetic_order": "none"}, "notes_on_the_results": {"notes": ["Within 1.5 eV of the Fermi level the density of states, per eV and atom and averaged over about 0.1 eV, is highest (0.72) at −1.20 eV. Within 1.5 eV of the Fermi level it is lowest (0.21) at +0.60 eV.", "The rest of the states lies in shells that aren't named, such as most elements' outer s, or in no orbital, as between the atoms. At the Fermi level it is so large that the named shells are a poor description. Most metals' empty p shells aren't projected on, so their neighbours' counts and shares take in part of that weight."]}, "run_times": {"this_property": ["Our DFT code, r²SCAN single point with density of states, 2 runs (10 atoms, 252 k-points, 1,573-point k-mesh for the density of states): 19 to 23 s each on 16 vCPUs (AMD EPYC).", "Of these, the runs added for the analysis of the shells (methods run: r²SCAN) used 5.1 vCPU-minutes.", "Of these, the runs added for the analysis of the Fermi level (methods run: r²SCAN) used 6.1 vCPU-minutes.", "A calculation may also rest on runs that weren't added for it."]}}